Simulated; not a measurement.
{"formula": "ZnBeS2", "space_group": "I-42d", "property": "piezoelectric response", "method": {"name": "r²SCAN, from the Berry phases and stresses of strained cells, the Born charges and the vibrations at Γ, at 0 K", "program": "dft", "known_error": "In our tests of r²SCAN on three crystals like wurtzite, d₃₃ was 2 to 20% from the measured one, and a soft crystal's coefficients, or those whose electrons' and atoms' parts largely cancel, can be much further off."}, "notes": ["The coefficients are the independent ones of one domain, in Voigt's notation, with x along a and y in the plane of a and b. e is for a held strain, and d for a free crystal.", "The remaining notes are on the crystal's structure and ground state.", "The gap in r²SCAN is typically 20 to 30% too narrow, by our tests."], "caution": "Some of these results are doubtful; see the notes after them.", "values": {"largest_longitudinal_e_C_per_m2": 0.01, "largest_longitudinal_d_pC_per_N": 0.1, "largest_shear_d_pC_per_N": 0.5, "size_of_hydrostatic_d_pC_per_N": 0.0, "largest_longitudinal_g_mV_m_per_N": 1.6, "largest_thickness_coupling_k2_percent": 0.0, "largest_shear_thickness_coupling_k2_percent": 0.0, "largest_clamped_film_e31f_C_per_m2": 0.03, "largest_harvesting_figure_GPa": 0.0, "e_C_per_m2": {"e14": 0.0, "e36": -0.03}, "d_pC_per_N": {"d14": -0.1, "d36": -0.5}, "elastic_constants_GPa": {"C11": 135, "C12": 65.9, "C13": 65.3, "C33": 127, "C44": 65.6, "C66": 66.3}}, "structure": {"cell": {"a": 5.152, "c": 10.127}, "sites": [["Zn", "4a", 0, 0, 0], ["Be", "4b", 0, 0, 0.5], ["S", "8d", 0.284, 0.25, 0.125]], "relaxed_in": "r²SCAN", "starting_structure": "a calculated one from the Alexandria database"}, "ground_state": {"method": "r²SCAN", "program": "dft", "energy_above_hull_meV_per_atom": 13, "magnetic_order": "none"}, "notes_on_the_results": {"notes": ["The longitudinal e is largest in size along (x, y, z) = (0.58, 0.58, 0.58), at −0.01 C/m². Of that, −0.76 comes from the electrons with the atoms held, and +0.75 from the atoms' shifts.", "A plate's most nearly longitudinal thickness vibration has a coupling k² of under 0.1%, however the plate is cut. A shear thickness vibration's k² is under 0.1% in any cut.", "In a film that its substrate holds in the plane, the transverse coefficient e₃₁,f, which is the charge on its faces for a stretch in the plane, is up to 0.03 C/m² in size, with the film's normal along c. The harvesting figure e₃₁,f²/ε is under 0.1 GPa.", "In size, the largest longitudinal d is 0.1 pC/N, along (x, y, z) = (0.58, 0.58, 0.58). The largest voltage coefficient g of a plate with electrodes on its faces, which is d over the free crystal's permittivity, both along its normal, is 1.6 mV m/N, along (x, y, z) = (0.58, 0.58, 0.58). The largest shear coefficient of any cut is 0.5 pC/N in size, with the field along c, and the shear in the plane normal to the field. The crystal isn't polar, so an equal pressure on all sides gives no polarisation.", "No total e here reaches 0.1 C/m², and two programs' values can differ by 0.02 C/m², so e and the figures that follow from it are rough."]}, "run_times": {"this_property": ["r²SCAN DFPT Γ-point phonons, permittivity and Born charges with their ground state (8 atoms, 75 k-points, 75-point k-mesh for the density and further k-points of its own for the field's response): 38 s on 4 vCPUs (AMD EPYC).", "r²SCAN single point with Berry-phase polarisation, 5 runs (8 atoms, 5×5×5 k-mesh): 8 to 11 s each on 4 vCPUs (AMD EPYC), summing to 50 s.", "Together these used 5.9 vCPU-minutes."]}}